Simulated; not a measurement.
{"formula": "Zr4NiIr", "space_group": "I422", "property": "optical response and colour of a metal", "method": {"name": "r²SCAN", "program": "dft", "known_error": "In our tests on 21 metals, its reflectance near 633 nm missed the measured one by 4 percentage points in the median, but by 19 to 28 in copper, TiN and AuAl₂, and in an earlier test by 38 in VN."}, "notes": ["The spectrum is that of independent particles, without local fields or spin–orbit coupling. The free electrons' damping isn't calculated, but taken as 0.1 eV. The transitions between bands are smeared by 0.1 eV, and their lifetimes, which would smooth peaks and dips, are left out.", "A reflectance is a flat surface's at normal incidence, and the colour is that of its mirror reflection in daylight. They and ε are means over polarisations. The film is free-standing and has that mean ε, and the sunlight is AM1.5G. The sphere is far smaller than the wavelength, and a value for a range is a mean over photon energy.", "The lowest plasmon is taken as the first energy at which ε₁ rises through zero with an ε₂ under 2, or under 5 if that zero is sharp. The strongest peak of energy loss can lie far higher. Over 8 eV ε₁ often grazes zero, so the plasmon can be many eV wide, and another zero could have counted. Its energy hasn't been tested against measurement."], "values": {"unscreened_plasma_energy_of_free_electrons_eV": 3.03, "least_unscreened_plasma_energy_over_polarisations_eV": 2.84, "polarisation_of_plasmon_and_onset": "none, as they are those of the mean ε", "lowest_plasmon_eV": 16.28, "interband_onset_eV": null, "reflectance_percent": {"450 nm": 55, "550 nm": 59, "633 nm": 60, "650 nm": 60}, "permittivity_at_633_nm": {"ε1": -4.0, "ε2": 24}, "interband_ε2": {"0.5 eV": 100, "0.75 eV": 73, "1 eV": 46, "1.25 eV": 38, "1.5 eV": 30, "2 eV": 23, "3 eV": 14, "5 eV": 9.8}, "plasmonic_quality_−ε1/ε2_at_633_nm": 0.17, "colour_CIELAB": {"L*": 81, "a*": -1, "b*": 3, "C*": 3}, "sunlight_absorbed_by_an_opaque_piece_percent": 37, "daylight_through_a_10_nm_film_percent": 20, "width_of_hyperbolic_range_eV": 0.0, "absorption_of_a_small_sphere_in_water_um2_per_um3": {"400 to 700 nm": 15, "700 to 1350 nm": 4.3}, "mean_interband_ε2_from_800_to_2500_nm": 54}, "structure": {"cell": {"a": 6.506, "c": 5.45}, "sites": [["Zr", "8j", 0.3342, 0.8342, 0.25], ["Ni", "2a", 0, 0, 0], ["Ir", "2b", 0, 0, 0.5]], "relaxed_in": "r²SCAN", "starting_structure": "a calculated one, made by putting other elements into a structure from the Materials Project or the Crystallography Open Database and relaxing it with the learned potential PET-OMat"}, "ground_state": {"method": "r²SCAN", "program": "dft", "energy_above_hull_meV_per_atom": 18, "magnetic_order": "none"}, "notes_on_the_results": {"notes": ["The free electrons' plasma energy is 3.03 eV (3.1 across c and 2.8 along c). With the transitions between bands, the lowest plasmon lies at 16.28 eV, where the mean ε₁ rises through zero and ε₂, with the free electrons' part, is 0.83.", "The mean ε₂ of the transitions between bands is already over 1 at 0.3 eV, the lowest energy that is looked at, so no onset is given. A clear window, in which it stays under 1 just above the plasmon, is looked for only where the plasmon lies under 5 eV.", "The absorption of a small sphere of it in water has no strong, clear peak between 0.5 and 5 eV, but rises to 55 μm² per μm³ by 5 eV. The sphere's plasmon needs ε₁ near −3.5 and a small ε₂.", "From 1.10 eV to 1.24 eV, ε₁ is negative for one polarisation and positive for another, and that is the widest of several such stretches. But to count as hyperbolic it has to be larger in size than ε₂ in both, and no such range is 0.05 eV wide. Within that stretch it comes nearest at 1.16 eV, where ε is −14 + 37i across c and 2.2 + 45i along c."]}, "run_times": {"this_property": ["r²SCAN single point with independent-particle optics (6 atoms, 8×8×8 k-mesh, 107 bands, k·p interpolation between the k-points): 58 s on 4 vCPUs (AMD EPYC)."]}}